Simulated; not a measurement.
{"property": "core-level binding energies and their shifts (XPS)", "surface": "amorphous Si₃N₄ with 4.3 NH₂ and 4.3 NH per nm²", "species": "HfI4 (hafnium tetraiodide), after a reaction on the surface. It is split into HfI3 (bonded to the surface's N) and I (bonded to the surface's Si). Within the adsorbate 1 Hf–I bond opened. Within the slab 2 Si–N bonds opened and 1 Si–N bond formed.", "structure_from": "r²SCAN+rVV10 in our DFT code relaxed it, after a search with a learned potential. That search was for the whole adsorbate and met this product on the way, so other products may lie lower, and the barrier to it wasn't calculated. In that functional it lies at -2.18 eV from the clean slab and the free adsorbate.", "series": ["Core levels of the products of the adsorption of compounds of Hf on amorphous Si₃N₄ with 4.3 NH₂ and 4.3 NH per nm², changing the ligands"], "slab": "The slab was cut from a glass that learned NEP potentials quenched from the melt, and that r²SCAN+rVV10 relaxed to zero stress. Its lower part is held, and the cut bonds there are capped with H. The learned PET-MAD-S 1.6 annealed both the glass and the slab's top, and r²SCAN+rVV10 then chose among several forms. Here its cell has 31 Si, 46 N, 28 H, Hf and 4 I in all, on 1.16 nm², which makes 0.86 of the added species per nm². This is one patch of 1.2 nm² of one glass, whose sites differ from each other and from other patches'. Its top has tetrahedra that share an edge, which may be unusually reactive. The clean face is metastable, as a rearranged form of a slab of 105 atoms lies about 2.9 eV lower in r²SCAN+rVV10.", "definition": "A binding energy is the energy that takes one electron out of that atom's core shell, with the other electrons relaxed and the nuclei held, as in the main line of an X-ray photoelectron spectrum (XPS). It counts from the clean face's vacuum level, with the substrate's own lines held where they are on the clean face, as spectra are aligned in practice. A measured spectrum counts from the sample's Fermi level, and so lies several eV lower, so it's the distances between the lines here, the substrate's included, that compare with one. A shift is this line less the other, so that a positive one is a higher binding energy. Its initial-state part is the change in the depth of the shell's Kohn–Sham level without a hole, and its final-state part is the rest, which is negative where the hole is better screened. Satellites, multiplets and vibrations are left out.", "method": "Plane-wave PAW DFT in VASP 6.6.1, in r²SCAN, HSE06 and PBEsol, all on that one structure, with a cutoff of 450 eV, real-space projectors, Gaussian smearing of 0.05 eV, the Γ point, and the Coulomb kernel cut off across the vacuum. The PAW files are Si_GW, N_GW, H, Hf_sv_GW and I. Each energy is the difference of two self-consistent total energies, with and without the hole (ΔSCF). The hole is spherical and has no spin, and the rest of the core is frozen. The runs have no spin. The electron leaves the slab. Our own classical correction turns the thin slab, with a hole in every cell, into a thick solid with one hole. It treats the hole as a charge in a layered dielectric (after Komsa and Pasquarello, Phys. Rev. Lett. 110, 095505, 2013), whose permittivity is the slab's own answer to a field in r²SCAN. With a hole the bands' fillings are held, with few or no empty bands, so VASP's warnings of too few bands and of their order are expected. The energy is minimised until a step gains under 3 meV, or for at most 16 steps (twice, if those still gain over 30), in PBEsol from the ground state's orbitals, and then in each other functional from the last one's. That aims at the state which grows out of the ground state, though where the hole pulls an empty level down, electrons can drift into it. Charges are Bader's, from critic2, and count the hole's own. They're only a rough guide to a shift, since a hole makes its atom's basin swell, and the border between two atoms of one element moves easily. So a species' gain of Bader electrons overstates what the hole draws from the slab, most of all where its atom is bonded to the surface. A bond here is a distance within about 0.4 Å of the sum of two covalent radii.", "scale": "The calculation gives only differences, so each functional is made to match one measured line of each element, which no shift depends on: Hf 4f7/2 at 14.2 eV from the Fermi level in hafnium (as given by the X-Ray Data Booklet), with HSE06 made to match r²SCAN on HfCl4 gas instead; I 3d5/2 at 627.56 eV in HI gas (as given by Beach, 1985); Si 2p3/2 at 107.1 eV in SiH4 gas (our estimate from the 107.3 eV that Ozaki et al., 2016 give for Si 2p, which we take for the doublet's centre); N 1s at 405.52 eV in NH3 gas (as given by Jana and Herbert, 2023). ", "known_errors": "Our lab check was on OH, water and small molecules on oxides, half of them on TiO₂. r²SCAN missed 14 measured shifts between two lines of one element in one sample by 0.30 eV on average, or 11% of their mean size (HSE06 by 0.31 eV and PBEsol by 0.29 eV), and by 1.1 at most, and had the right sign in 14 of the 14 of 0.2 eV or more. It missed 4 distances between lines of unlike elements by 0.34 eV on average, or 0.16% (HSE06 by 0.26 eV and PBEsol by 0.53 eV), and by 0.5 at most. That met our own marks. It had no case like this one, with such a species on this sort of substrate, so these values' errors may be larger. A transition metal's own line in a compound is less sure: r²SCAN missed 6 measured shifts of Ti, Cr, Fe and Co between gases by 0.45 eV on average, or 18% (HSE06 by 0.30 eV). The scale of Hf is set in a metallic crystal, and carries over to other materials less well. On such scales r²SCAN's binding energies of gases were off from measurements by -0.1 to +0.1 eV for Sn, -1.2 to -0.3 eV for Ti, -1.1 to -0.3 eV for Cr, +0.3 to +0.4 eV for Fe and +0.2 to +0.9 eV for Co (at most 0.3%), and no other element was tested. A distance between such a line and another element's has that error too, and shifts between like compounds should be surer. On the molecules by which we chose the PAW files, r²SCAN's shifts differed on average from those of all-electron PySCF, whose whole core relaxes, by 0.04 eV for Hf (2%; 3 molecules; 0.25 eV in the final-state part alone), 0.05 eV for I (1%; 3 molecules; 0.32 eV in the final-state part alone), 0.18 eV for Si (7%; 6 molecules; 0.11 eV in the final-state part alone) and 0.04 eV for N (1%; 8 molecules; 0.02 eV in the final-state part alone). In tests on a few insulators and semiconductors, a line moved by 0.03 eV on average and 0.16 at most with the holes twice as far apart, at the same coverage (21 holes, in PBEsol); by 0.03 eV on average and 0.10 at most with a thicker slab (9 holes, in PBEsol); by 0.01 eV on average and 0.08 at most with a finer k-mesh (15 holes, in PBEsol); by 0.03 eV on average and 0.13 at most with a cutoff of 600 eV and exact projectors (9 holes, in r²SCAN). Between our thin slabs of one compound, the distance of the substrate's own lines from each other varies by up to about 0.4 eV (0.7 in SrTiO₃). No shift of a surface species from a free molecule was checked against measurements, and such a one also has the error of the face's vacuum level. The lines are for this coverage, and include the field of the species in the other cells. In three PBEsol tests outside metals, a quarter of the coverage moved a line by 0.14 to 0.37 eV, or 14 to 27% of the species' change to the vacuum level. A line also depends on its structure: bonds 0.02 Å shorter moved one molecule's Hf 4f by 0.22 eV.", "not_calculated": "The lines of 2 further sorts of atom in or beside the species.", "substrate": {"about": "Its own lines are of a hole on one atom near the clean slab's middle, which is only 5 Å under its outermost atoms, moved by their initial-state shifts to the mean of that element's atoms there.", "binding_energy_eV": {"Si 2p3/2": {"r²SCAN": 105.23, "HSE06": 105.27, "PBEsol": 105.11}, "N 1s": {"r²SCAN": 401.02, "HSE06": 401.07, "PBEsol": 401.17}}, "standard_deviation_of_those_atoms'_levels_in_r²SCAN_eV": {"Si": 0.29, "N": 0.36}, "electronic_permittivity_in_the_slab's_middle_in_r²SCAN": 4.1, "change_of_the_vacuum_level_from_the_clean_face's_in_r²SCAN_eV": 2.28}, "lines": [{"line": "Hf 4f7/2", "atom": "Hf1", "which_is": "Hf in HfI3, bonded to 3 I, and to 3 N of the surface", "atoms_like_it_with_itself": 1, "bond_lengths_ang": {"I": [2.81, 2.85, 2.92], "surface N": [2.06, 2.34, 2.47]}, "height_over_the_clean_face's_outermost_heavy_atom_ang": 0.5, "binding_energy_eV": {"r²SCAN": 20.3, "HSE06": 20.34, "PBEsol": 19.96}, "shifts": [{"from": "free HfI4's Hf bonded to 4 I", "eV": {"r²SCAN": -2.99, "HSE06": -2.99, "PBEsol": -3.0}, "initial-state_part_in_r²SCAN_eV": -2.06, "final-state_part_in_r²SCAN_eV": -0.93}], "in_r²SCAN": {"bader_charge_without_and_with_the_hole_e": [2.23, 2.04], "species'_gain_of_bader_electrons_with_the_hole": 0.46, "correction_for_the_hole's_images_already_included_eV": 2.71}}, {"line": "I 3d5/2", "atom": "I2", "which_is": "I, bonded to Si of the surface", "atoms_like_it_with_itself": 1, "bond_lengths_ang": {"surface Si": [2.46]}, "hydrogen_bonds": ["accepted from N, 2.84 Å from the H"], "height_over_the_clean_face's_outermost_heavy_atom_ang": 0.8, "binding_energy_eV": {"r²SCAN": 623.59, "HSE06": 623.62, "PBEsol": 623.63}, "shifts": [{"from": "free HfI4's I bonded to Hf", "eV": {"r²SCAN": -2.7, "HSE06": -2.72, "PBEsol": -2.69}, "initial-state_part_in_r²SCAN_eV": -1.78, "final-state_part_in_r²SCAN_eV": -0.92}], "in_r²SCAN": {"bader_charge_without_and_with_the_hole_e": [-0.58, 0.06], "species'_gain_of_bader_electrons_with_the_hole": 0.29, "correction_for_the_hole's_images_already_included_eV": 2.62}}, {"line": "I 3d5/2", "atom": "I3", "which_is": "I in HfI3, bonded to Hf", "atoms_like_it_with_itself": 3, "bond_lengths_ang": {"Hf": [2.85]}, "height_over_the_clean_face's_outermost_heavy_atom_ang": 1.0, "binding_energy_eV": {"r²SCAN": 622.43, "HSE06": 622.45, "PBEsol": 622.53}, "shifts": [{"from": "free HfI4's I bonded to Hf", "eV": {"r²SCAN": -3.87, "HSE06": -3.89, "PBEsol": -3.79}, "initial-state_part_in_r²SCAN_eV": -2.89, "final-state_part_in_r²SCAN_eV": -0.98}], "in_r²SCAN": {"bader_charge_without_and_with_the_hole_e": [-0.6, 0.07], "species'_gain_of_bader_electrons_with_the_hole": 0.18, "range_of_the_like_atoms'_initial-state_shifts_from_this_one_eV": [-0.18, 0.13], "correction_for_the_hole's_images_already_included_eV": 2.73}}, {"line": "Si 2p3/2", "atom": "Si4", "which_is": "surface Si bonded to 3 N, and to I of the species", "atoms_like_it_with_itself": 1, "bond_lengths_ang": {"N": [1.71, 1.73, 1.88], "species I": [2.46]}, "height_over_the_clean_face's_outermost_heavy_atom_ang": -1.5, "binding_energy_eV": {"r²SCAN": 105.77, "HSE06": 105.88, "PBEsol": 105.63}, "shifts": [{"from": "the substrate's own line", "eV": {"r²SCAN": 0.54, "HSE06": 0.61, "PBEsol": 0.52}, "initial-state_part_in_r²SCAN_eV": 0.85, "final-state_part_in_r²SCAN_eV": -0.31}], "in_r²SCAN": {"bader_charge_without_and_with_the_hole_e": [2.84, 2.26], "correction_for_the_hole's_images_already_included_eV": 2.52}}, {"line": "N 1s", "atom": "N5", "which_is": "surface N bonded to 3 Si, and to Hf of the species", "atoms_like_it_with_itself": 1, "bond_lengths_ang": {"Si": [1.76, 1.84, 1.88], "species Hf": [2.47]}, "height_over_the_clean_face's_outermost_heavy_atom_ang": -1.4, "binding_energy_eV": {"r²SCAN": 401.92, "HSE06": 402.03, "PBEsol": 402.01}, "shifts": [{"from": "the substrate's own line", "eV": {"r²SCAN": 0.9, "HSE06": 0.96, "PBEsol": 0.84}, "initial-state_part_in_r²SCAN_eV": 1.35, "final-state_part_in_r²SCAN_eV": -0.45}], "in_r²SCAN": {"bader_charge_without_and_with_the_hole_e": [-2.25, -1.72], "correction_for_the_hole's_images_already_included_eV": 2.51}}, {"line": "N 1s", "atom": "N6", "which_is": "surface N bonded to H and Si, and to Hf of the species", "atoms_like_it_with_itself": 1, "bond_lengths_ang": {"H": [1.02], "Si": [1.71], "species Hf": [2.06]}, "height_over_the_clean_face's_outermost_heavy_atom_ang": -0.7, "binding_energy_eV": {"r²SCAN": 400.51, "HSE06": 400.55, "PBEsol": 400.66}, "shifts": [{"from": "the substrate's own line", "eV": {"r²SCAN": -0.51, "HSE06": -0.52, "PBEsol": -0.5}, "initial-state_part_in_r²SCAN_eV": -0.26, "final-state_part_in_r²SCAN_eV": -0.25}], "in_r²SCAN": {"bader_charge_without_and_with_the_hole_e": [-1.75, -1.47], "correction_for_the_hole's_images_already_included_eV": 2.6}}, {"line": "N 1s", "atom": "N7", "which_is": "surface N bonded to 2 H and Si, and to Hf of the species", "atoms_like_it_with_itself": 1, "bond_lengths_ang": {"H": [1.01, 1.02], "Si": [1.76], "species Hf": [2.34]}, "height_over_the_clean_face's_outermost_heavy_atom_ang": 0.1, "binding_energy_eV": {"r²SCAN": 403.12, "HSE06": 403.19, "PBEsol": 403.08}, "shifts": [{"from": "the substrate's own line", "eV": {"r²SCAN": 2.1, "HSE06": 2.11, "PBEsol": 1.91}, "initial-state_part_in_r²SCAN_eV": 1.65, "final-state_part_in_r²SCAN_eV": 0.45}], "in_r²SCAN": {"bader_charge_without_and_with_the_hole_e": [-1.66, -1.47], "correction_for_the_hole's_images_already_included_eV": 2.62}}], "agreement_of_the_functionals": {"shifts_whose_sign_they_agree_on": 7, "shifts_whose_sign_they_disagree_on": 0, "their_mean_span": "0.08 eV, or 4% of the shifts' mean size"}, "clean_face's_top_atoms'_binding_energies_in_r²SCAN_eV": ["N bonded to 2 H and Si, 1.0 Å deep: 402.50", "Si bonded to 4 N, 2.6 Å deep: 105.38", "N bonded to H and 2 Si, 2.2 Å deep: 401.38", "N bonded to 3 Si, 3.2 Å deep: 400.43", "N bonded to 3 Si, 3.0 Å deep: 401.13"], "structure": {"about": "In Å, with z along the outward normal. The atoms with lines are numbered, and the rest of the species and the slab's nearest atoms follow.", "cell_ang": [[10.728, 0.0, 0.0], [0.593, 10.854, 0.0], [0.0, 0.0, 22.0]], "atoms": ["Hf1 0.00 0.00 0.00", "I2 3.94 1.11 0.29", "I3 1.71 -2.23 0.51", "Si4 3.24 0.75 -2.04", "N5 1.37 0.77 -1.91", "N6 -0.99 -1.36 -1.19", "N7 -0.06 2.30 -0.44", "I 0.61 0.78 2.63", "I -2.74 0.60 0.81", "H -0.92 2.72 -0.13", "H -1.15 -2.21 -0.64", "H 0.69 2.65 0.15", "Si -1.58 -1.44 -2.79", "N 3.76 -0.80 -2.51", "N 3.85 2.08 -2.97", "Si 1.00 -0.34 -3.22", "Si 0.33 2.27 -2.15", "H 4.34 -1.23 -1.77", "N 1.65 0.48 -4.53", "N -0.63 -0.26 -3.59", "H -4.01 0.87 -1.54", "N -1.09 -2.93 -3.53", "H 4.78 3.62 -0.77", "N -1.18 2.24 -3.07", "N 1.32 3.52 -2.76", "H -1.74 4.62 -0.98", "N -3.26 -1.16 -3.03", "H -0.34 -4.22 -1.18", "Si 2.76 3.18 -3.72", "H -2.89 3.42 -0.76", "N 1.57 -1.96 -3.31", "Si 5.59 2.66 -2.76", "N -2.52 4.11 -1.40"]}, "run_times": ["the ground state of a slab in VASP, in PBEsol and then r²SCAN and then HSE06, with its answer to a field (110 atoms): 957 s on 16 vCPUs (AMD EPYC).", "a core hole of a slab in VASP, in PBEsol and then r²SCAN and then HSE06, 7 runs (110 atoms): 400 to 802 s each on 16 vCPUs (AMD EPYC, Intel Xeon)."]}